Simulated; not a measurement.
{"formula": "AgCoS2", "space_group": "R-3m", "property": "large polarons", "method": {"name": "r²SCAN, by Fröhlich's model and Feynman's solution of it, from the band masses, the Born charges and the vibrations at Γ", "program": "dft", "known_error": "In our tests on six simple semiconductors and halides, the electrons' coupling lay within 20% of the value that follows from measurements in five (listed by Devreese, arXiv:cond-mat/0004497) and was half of it in CuCl (whose measured phonon we took from memory), and holes, edges of d or f bands and compounds of Pb, Bi or Po weren't tested."}, "notes": ["Masses are in electron masses, at the polar phonons' energy from each band edge, and α is the Fröhlich coupling. The model leaves out short-range forces, which can trap a carrier whatever its α.", "Here k is in the reciprocal vectors of the cell that is given.", "The remaining notes are on the crystal's structure and ground state.", "r²SCAN puts Cu's and Ag's filled d levels too high, so such a compound's gap is typically 0.6 to 1.1 eV too narrow, and can close."], "caution": "Some of these results are doubtful; see the notes after them.", "structure": {"cell": {"a": 3.349, "c": 21.201}, "sites": [["Ag", "3a", 0, 0, 0], ["Co", "3b", 0, 0, 0.5], ["S", "6c", 0, 0, 0.1125]], "relaxed_in": "r²SCAN", "starting_structure": "a calculated one from the Open Quantum Materials Database"}, "values": {"electron_frohlich_coupling": 0.039, "electron_polaron_binding_meV": 0.72, "electron_polaron_mass_m_e": 0.43, "hole_frohlich_coupling": 0.092, "hole_polaron_binding_meV": 1.6, "hole_polaron_mass_m_e": 2.1, "mean_longitudinal_polar_phonon_meV": 19}, "ground_state": {"method": "r²SCAN", "program": "dft", "energy_above_hull_meV_per_atom": 0, "magnetic_order": "none"}, "notes_on_the_results": {"notes": ["ε∞ is 12.69 and ε₀ is 13.0, and 1/ε∞ − 1/ε₀, as a mean over directions, is 0.00205. The longitudinal polar modes that screen most lie between 9 and 50 meV. One mean stands for them only roughly.", "Electrons, at a point near k = (0, 0.3, 0.87): the conductivity mass is 0.43, and α uses ⟨√m⟩² = 0.44. Summed over the polar modes, α is 0.04, and with a mean phonon of 18 meV the length √(ħ/2mω) is 21.6 Å. The polaron is bound by 0.72 meV, and its mass is 0.43.", "Holes, at a point near k = (0.05, 0, 1.4): the conductivity mass is 2.1, and α uses ⟨√m⟩² = 2.5. Summed over the polar modes, α is 0.09, and with a mean phonon of 18 meV the length √(ħ/2mω) is 9.3 Å. The polaron is bound by 1.6 meV, and its mass is 2.1. With the band's anisotropy, the coupling is taken to add to the polaron's mass as α = 0.12 would in a round band. By direction and band, the masses run from about 0.98 to 7.1 or more, so one mass stands for them only roughly.", "With so narrow a calculated gap, ε∞ and a light band's mass can be far off, and the polarons' values with them."]}, "run_times": {"this_property": ["r²SCAN DFPT Γ-point phonons, permittivity and Born charges with their ground state (4 atoms, 432 k-points, further k-points of its own for the field's response): 14 s on 16 vCPUs (AMD EPYC).", "r²SCAN single point with band energies, 3 runs (4 atoms, 432 k-points): from 6 s (bands at 1 k-point) to 11 s (bands at 393 k-points) on 4 vCPUs (AMD EPYC), summing to 26 s.", "Together these used 5.5 vCPU-minutes."]}}